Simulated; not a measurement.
{"formula": "Y3C2", "space_group": "P-3m1", "property": "electric field gradients and quadrupole couplings", "method": {"name": "r²SCAN+rVV10", "program": "dft", "known_error": "In our tests on 74 crystals, 83 quadrupole couplings of various elements lay typically 10% from the measured ones, and within 25% four times in five, though small ones can be far off."}, "notes": ["The gradients are for atoms at rest. Vzz is the tensor's principal value of largest size. A site's number counts its element's sites in the structure's order."], "caution": "Some of these results are doubtful; see the notes after them.", "structure": {"cell": {"a": 3.624, "c": 9.233}, "sites": [["Y", "1a", 0, 0, 0], ["Y", "2d", "1/3", "2/3", 0.2957], ["C", "2d", "1/3", "2/3", 0.8277]], "relaxed_in": "r²SCAN+rVV10", "starting_structure": "a calculated one from the Alexandria database"}, "values": {"sites": {"Y1": {"Vzz_1e21_V_per_m2": -3.49, "asymmetry": 0.0}, "Y2": {"Vzz_1e21_V_per_m2": 5.78, "asymmetry": 0.0}, "C": {"Vzz_1e21_V_per_m2": 0.64, "asymmetry": 0.0, "Vzz_axis": "along c"}}}, "ground_state": {"method": "r²SCAN+rVV10", "program": "dft", "energy_above_hull_meV_per_atom": 13, "magnetic_order": "none"}, "notes_on_the_results": {"notes": ["By Löwdin's projections, C's p orbital along the axis of Vzz holds 1.16 electrons, and the two across it 1.17 each on average. These counts move charge from anions to cations, so they compare only between sites with like neighbours, and to about 0.03 electron. In our tests an imbalance of under 0.2 electron followed the gradient poorly.", "At Y1 and Y2, a coarser mesh of k-points may change the gradient by up to a quarter, or by 0.04 × 10²¹ V/m² where it is small."]}, "run_times": {"this_property": ["r²SCAN+rVV10 single point with electric field gradients (5 atoms, 3,888 k-points): 8 s on 16 vCPUs (AMD EPYC).", "r²SCAN+rVV10 single point with electric field gradients (5 atoms, 1,944 k-points): 10 s on 4 vCPUs (AMD EPYC).", "r²SCAN+rVV10 single point (5 atoms, 900 k-points): 10 s on 4 vCPUs (AMD EPYC).", "Together these used 3.5 vCPU-minutes."]}}